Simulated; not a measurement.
{"formula": "Ni2PdS4", "space_group": "Fd-3m", "property": "Bader charges", "method": {"name": "r²SCAN, with Bader's analysis of the density", "program": "our DFT code", "known_error": "In our tests on over 100 crystals, our DFT code's and VASP's mean charges of an element differed by 0.01 e in the median, and by about 0.3 e at most, in perchlorates, where our DFT code's match a calculation with all the electrons."}, "notes": ["A Bader charge is not an oxidation state: in a salt it's usually smaller, and in an alloy it also counts how the atoms share the space.", "Our own script averages the atoms' charges, and gives any maximum of the density on a bond between two like atoms of a non-metal or metalloid to those atoms.", "Electrons between the atoms, as in an electride, count as an atom's unless the density has a maximum there."], "caution": "The crystal's structure or ground state is in some doubt; see the notes after the results.", "values": {"mean_charges_e": {"Ni": 0.72, "Pd": 0.31, "S": -0.44}, "mean_basin_volumes_Å3": {"Ni": 9.4, "Pd": 19.1, "S": 18.5}}, "structure": {"origin_choice": 2, "cell": {"a": 9.632}, "sites": [["Ni", "16c", 0, 0, 0], ["Pd", "8b", 0.375, 0.375, 0.375], ["S", "32e", 0.2359, 0.2359, 0.2359]], "relaxed_in": "r²SCAN", "starting_structure": "a calculated one from the Alexandria database"}, "ground_state": {"method": "r²SCAN", "program": "our DFT code", "energy_above_hull_meV_per_atom": 49, "magnetic_order": "ferromagnetic", "kind_of_order_is_decided_in_this_method": false}, "notes_on_the_results": {"notes": ["The remaining notes are on the crystal's structure and ground state.", "The magnetic order is undecided, since the lowest states are too close to rank with confidence. DFT often gives a metal weak moments that the real one lacks, so this one's may not be real."]}, "run_times": {"this_property": ["Our DFT code, r²SCAN single point with Bader charges (14 atoms, 432 k-points, spin-polarised): 53 s on 4 vCPUs (AMD EPYC)."]}}